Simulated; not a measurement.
{"material": "amorphous SiO₂/largely crystalline HfO₂ with an oxide layer of 75% In and 25% Ho", "family": "dipole layers between amorphous silica and largely crystalline hafnia", "design": {"dopant": "Ho", "codopant": "In", "share": 75}, "added_cations_1e14_per_cm2": {"Ho": 1.81, "In": 5.44}, "method": "Learned potentials made this structure. NEP89 quenched the two films, and PET-MAD relaxed them, and then, with every mass set to 25 u, melted the middle of the stack at 5000 K, held it at 3200 K for 4.5 ps, cooled it to 1400 K in 9 ps and then to 100 K, and relaxed it. r²SCAN in our DFT code at 500 eV (PAW, Γ point, dipole correction) then relaxed it for up to 12 steps, towards 0.12 eV/Å. Atoms tagged 0 stayed where the potentials put them, and those tagged 2 moved as one body. The undoped stacks' and crystalline oxides' values were calculated beforehand in our DFT code, with the same PAW files. A threshold shift is the vacuum step of a blank, which is the same stack with a layer of HfO₂, less this stack's. The learned potential is poor for open 4f shells, so it melted Y in place of Ho, and only the DFT relaxation tells the two apart. There Ho is trivalent, with its 4f electrons held in the core, so their levels are left out of the gap.", "check_against_measurements": "This method missed its check: for six elements, differences between mean shifts were 0.32 V off, where 0.25 was allowed and predicting no change gives 0.44. That supports a large change's direction, and not its size. The other quantities are unchecked. No measured shift was compared for Ho. No measured shift was compared for In.", "limits": "There is no silicon channel, gate metal or fixed charge, and the layer was put at the interface by hand. The potentials have no explicit long-range electrostatics. PET-MAD's energies favour large dipoles more than r²SCAN's do, so it probably exaggerates differences between layers. The slab's free faces can set its gap. The melt's height is fixed by an assumed volume for each oxide, which the added thickness mostly repeats.", "note": "This is one small glass. Its step scatters from glass to glass by 0.6 to 1.2 V, depending on the layer, so only the mean of many is a prediction. A state's shares are as our DFT code divides it among the atoms, and another division would give other shares.", "caution": "Some of these results are doubtful; see the notes after them.", "zero_of_the_shifts": "The blank only adds HfO₂ to HfO₂, which should shift nothing, yet its vacuum step lies 0.26 ± 0.05 V from that of the stack with no layer, for an unknown cause. So the zero of these shifts is unsure by about that much, and those from the blank were mostly more negative than the measured ones. This layer's mean shift is negative from the blank and positive from the stack with no layer, so the calculation doesn't show which way it moves a threshold.", "threshold_shift_of_all_cells_V": {"mean": -0.193, "standard_error": 0.067, "cells": 126, "mean_from_the_stack_with_no_layer": 0.059}, "r2SCAN": {"vacuum_step_hafnia_less_silica_eV": -1.399, "slab_gap_eV": 3.521, "highest_filled_state_shares": {"Si": 0.0, "O": 0.94, "Hf": 0.0, "In": 0.05, "Ho": 0.0}, "lowest_empty_state_shares": {"Si": 0.01, "O": 0.58, "Hf": 0.12, "In": 0.27, "Ho": 0.01}, "threshold_shift_V": 0.547, "largest_force_left_eV_per_angstrom": 0.102, "dopants": {"Ho": {"effective_coordination_number": 5.79, "oxygen_bond_angstrom": 2.288, "share_of_its_oxygens_on_Si": 0.08, "share_of_its_oxygens_on_Hf": 0.85}, "In": {"effective_coordination_number": 4.49, "oxygen_bond_angstrom": 2.105, "share_of_its_oxygens_on_Si": 0.32, "share_of_its_oxygens_on_Hf": 0.64}}, "Si_O_Si_bridges": 42, "oxygens_on_one_Si": 12, "O_O_bonds": 0}, "structure_from_the_learned_potentials": {"cell_angstrom": [10.5, 10.5, 29.0], "elements": "Si O Si O O O O O O Si O O O O Si Si O Si O Si O O O O Si O Si Si O O Si O O Si Si Si O O O Si O Si O O O Si Si Si Si O O O O O O O O O O O Si Si O O Si O O Si O O O O O O O Hf Hf O O Hf O O O Hf O O Hf O Hf O O Hf O Hf O O Hf Hf O O Hf O O Hf O O O O Hf Hf Hf O O O O O Hf O Hf O O O O O O O O Hf Hf O O O Hf Hf Hf O O O O O O Hf Hf O In In O O Ho In O O O O O O O In O In O In Ho O", "tags": "00010100001101010001111001111001111101100101001000011001000111011110001111212111112121212121211111221211212122221112212222211211122122121222122211111111111111111111", "positions_angstrom": [[9.522, 5.212, 6.462], [1.116, 10.161, 7.672], [8.882, 2.516, 6.455], [2.172, 9.321, 11.744], [2.77, 6.05, 5.629], [1.456, 6.471, 15.137], [8.828, 3.955, 5.678], [6.67, 3.954, 9.028], [2.35, 8.626, 5.747], [1.227, 9.735, 6.082], [10.361, 8.288, 12.61], [10.039, 5.472, 13.458], [7.623, 1.512, 6.188], [4.647, 8.208, 10.195], [9.323, 7.994, 6.401], [3.363, 4.386, 9.22], [2.025, 3.406, 5.367], [4.542, 7.228, 8.912], [2.175, 1.933, 7.418], [2.944, 0.114, 11.116], [8.649, 1.136, 10.597], [0.758, 1.791, 9.58], [2.318, 1.538, 11.687], [5.944, 7.46, 8.094], [6.15, 8.318, 6.714], [4.517, 0.011, 11.405], [1.232, 7.998, 11.756], [9.883, 7.782, 9.539], [2.794, 0.223, 9.501], [8.635, 5.38, 7.829], [1.447, 2.0, 5.96], [6.842, 9.662, 10.495], [6.43, 2.349, 10.921], [4.984, 8.479, 14.183], [1.092, 5.744, 13.679], [1.391, 2.658, 10.819], [1.71, 0.561, 5.239], [4.271, 3.078, 9.523], [5.669, 8.537, 12.672], [3.375, 7.465, 6.198], [9.518, 6.581, 5.619], [8.037, 2.478, 11.26], [7.717, 8.217, 6.294], [4.189, 5.75, 9.545], [3.365, 7.484, 7.823], [2.111, 4.739, 6.343], [9.867, 9.189, 13.871], [8.258, 4.146, 8.804], [6.875, 0.624, 7.354], [3.033, 4.495, 7.638], [9.944, 7.774, 7.908], [8.23, 2.661, 12.833], [0.338, 3.006, 11.963], [5.924, 9.937, 6.806], [8.842, 2.826, 8.053], [9.421, 9.255, 10.029], [4.935, 7.755, 5.742], [0.576, 4.932, 6.841], [10.242, 9.147, 5.713], [0.865, 7.62, 10.217], [8.201, 10.265, 9.844], [5.807, 2.676, 9.461], [5.98, 1.523, 8.346], [8.913, 6.652, 10.14], [5.463, 9.196, 11.221], [8.682, 3.86, 10.429], [4.845, 1.501, 16.771], [1.67, 0.915, 8.57], [10.326, 1.927, 6.083], [8.086, 10.448, 8.199], [2.087, 4.006, 10.186], [1.792, 6.654, 12.493], [0.057, 6.234, 17.877], [10.03, 2.373, 15.327], [1.489, 4.76, 23.756], [8.675, 1.806, 16.72], [8.494, 6.205, 22.226], [10.168, 1.136, 18.066], [8.609, 6.614, 19.874], [6.929, 3.02, 19.834], [10.389, 8.776, 18.057], [1.354, 1.218, 20.106], [6.737, 2.37, 21.75], [0.094, 7.496, 19.631], [1.482, 2.317, 23.693], [8.701, 4.018, 19.908], [3.238, 3.612, 23.332], [5.551, 8.629, 18.936], [6.739, 3.619, 23.336], [1.5, 8.942, 19.946], [4.992, 10.011, 23.753], [3.25, 1.948, 19.464], [10.236, 7.612, 21.735], [3.024, 5.236, 18.917], [8.435, 1.495, 20.133], [1.536, 6.182, 20.146], [0.612, 1.985, 13.698], [1.27, 10.33, 18.425], [6.742, 10.339, 21.939], [8.495, 10.017, 23.75], [1.097, 7.688, 16.661], [3.242, 5.083, 21.941], [7.856, 6.96, 17.256], [7.951, 8.626, 15.932], [10.238, 10.338, 21.929], [1.704, 3.629, 19.114], [3.237, 2.362, 21.745], [4.641, 6.226, 19.957], [4.992, 0.954, 22.23], [10.242, 8.866, 23.319], [1.49, 0.951, 22.218], [10.231, 2.366, 21.739], [4.476, 3.556, 18.957], [2.296, 1.581, 17.61], [6.116, 8.421, 15.378], [8.49, 2.324, 23.702], [4.992, 6.202, 22.229], [7.046, 5.533, 12.88], [3.243, 8.865, 23.323], [6.752, 7.618, 21.744], [3.246, 7.611, 21.74], [3.244, 10.335, 21.932], [4.986, 4.763, 23.761], [6.721, 4.731, 18.366], [3.252, 4.54, 16.927], [1.491, 7.569, 23.688], [5.204, 1.351, 20.079], [10.171, 2.526, 19.609], [5.492, 3.379, 16.968], [8.502, 7.574, 23.701], [6.741, 5.09, 21.947], [7.797, 10.416, 16.815], [8.49, 0.958, 22.224], [1.491, 6.197, 22.222], [8.775, 5.304, 18.194], [4.985, 2.32, 23.706], [3.452, 10.38, 18.905], [4.997, 7.57, 23.699], [8.491, 4.768, 23.757], [10.241, 5.084, 21.936], [2.698, 7.068, 17.97], [6.747, 8.867, 23.329], [10.237, 3.614, 23.328], [1.493, 10.011, 23.743], [8.765, 5.706, 11.892], [7.039, 3.926, 14.023], [9.69, 3.534, 17.666], [1.981, 9.507, 16.669], [1.344, 3.238, 16.635], [3.571, 5.381, 14.967], [7.368, 3.145, 15.907], [0.129, 0.103, 13.704], [5.193, 4.115, 15.109], [10.106, 8.435, 15.354], [6.976, 2.131, 18.081], [1.928, 4.366, 13.994], [4.127, 9.83, 14.386], [3.541, 8.327, 19.643], [8.276, 9.274, 14.024], [3.265, 0.456, 15.791], [2.156, 1.934, 14.916], [6.518, 6.881, 19.118], [5.808, 0.158, 18.275], [4.107, 7.149, 14.302]]}, "structure_after_r2SCAN": {"cell_angstrom": [10.5, 10.5, 29.0], "elements": "Si O Si O O O O O O Si O O O O Si Si O Si O Si O O O O Si O Si Si O O Si O O Si Si Si O O O Si O Si O O O Si Si Si Si O O O O O O O O O O O Si Si O O Si O O Si O O O O O O O Hf Hf O O Hf O O O Hf O O Hf O Hf O O Hf O Hf O O Hf Hf O O Hf O O Hf O O O O Hf Hf Hf O O O O O Hf O Hf O O O O O O O O Hf Hf O O O Hf Hf Hf O O O O O O Hf Hf O In In O O Ho In O O O O O O O In O In O In Ho O", "tags": "00010100001101010001111001111001111101100101001000011001000111011110001111212111112121212121211111221211212122221112212222211211122122121222122211111111111111111111", "positions_angstrom": [[9.522, 5.212, 6.462], [1.116, 10.161, 7.672], [8.882, 2.516, 6.455], [2.351, 9.452, 11.75], [2.77, 6.05, 5.629], [1.592, 6.716, 15.078], [8.828, 3.955, 5.678], [6.67, 3.954, 9.028], [2.35, 8.626, 5.747], [1.227, 9.735, 6.082], [10.536, 8.453, 12.523], [10.23, 5.612, 13.461], [7.623, 1.512, 6.188], [4.647, 8.234, 10.184], [9.323, 7.994, 6.401], [3.404, 4.404, 9.196], [2.025, 3.406, 5.367], [4.542, 7.228, 8.912], [2.175, 1.933, 7.418], [3.063, 0.236, 11.066], [8.668, 1.128, 10.597], [0.771, 1.809, 9.581], [2.424, 1.674, 11.612], [5.944, 7.46, 8.094], [6.15, 8.318, 6.714], [4.64, 0.12, 11.293], [1.4, 8.146, 11.683], [10.033, 7.837, 9.52], [2.838, 0.27, 9.466], [8.635, 5.38, 7.829], [1.447, 2.0, 5.96], [6.903, 9.616, 10.443], [6.449, 2.347, 10.912], [5.208, 8.883, 14.198], [1.27, 5.953, 13.654], [1.427, 2.747, 10.746], [1.71, 0.561, 5.239], [4.281, 3.086, 9.527], [5.697, 8.642, 12.641], [3.375, 7.465, 6.198], [9.518, 6.581, 5.619], [8.052, 2.475, 11.24], [7.717, 8.217, 6.294], [4.23, 5.755, 9.546], [3.365, 7.484, 7.823], [2.111, 4.739, 6.343], [10.112, 9.461, 13.721], [8.258, 4.146, 8.804], [6.875, 0.624, 7.354], [3.033, 4.495, 7.638], [9.944, 7.774, 7.908], [8.264, 2.718, 12.794], [0.442, 3.182, 11.916], [5.924, 9.937, 6.806], [8.842, 2.826, 8.053], [9.494, 9.281, 10.009], [4.935, 7.755, 5.742], [0.576, 4.932, 6.841], [10.242, 9.147, 5.713], [1.055, 7.796, 10.136], [8.25, 10.26, 9.828], [5.817, 2.672, 9.462], [5.98, 1.523, 8.346], [9.204, 6.617, 10.116], [5.506, 9.238, 11.162], [8.719, 3.839, 10.397], [5.188, 2.053, 16.72], [1.67, 0.915, 8.57], [10.326, 1.927, 6.083], [8.086, 10.448, 8.199], [2.097, 4.088, 10.115], [1.974, 6.813, 12.432], [0.458, 6.733, 17.725], [10.372, 2.655, 15.161], [1.905, 5.321, 23.545], [9.011, 2.257, 16.572], [8.91, 6.766, 22.015], [10.491, 1.606, 17.926], [9.007, 7.126, 19.693], [7.403, 3.542, 19.647], [10.758, 9.263, 17.848], [1.776, 1.722, 19.896], [7.153, 2.93, 21.539], [0.477, 8.012, 19.432], [1.898, 2.877, 23.483], [9.176, 4.547, 19.673], [3.654, 4.173, 23.122], [5.961, 9.155, 18.749], [7.155, 4.18, 23.126], [1.899, 9.463, 19.721], [5.408, 10.571, 23.542], [3.644, 2.454, 19.217], [10.652, 8.173, 21.524], [3.382, 5.749, 18.738], [8.848, 2.042, 19.947], [1.941, 6.717, 19.948], [0.963, 2.169, 13.597], [1.611, 10.831, 18.209], [7.158, 10.9, 21.729], [8.911, 10.578, 23.54], [1.476, 8.145, 16.466], [3.658, 5.644, 21.73], [8.245, 7.444, 17.111], [8.24, 9.068, 15.799], [10.655, 10.899, 21.718], [2.064, 4.138, 18.948], [3.653, 2.923, 21.534], [5.035, 6.763, 19.744], [5.408, 1.514, 22.02], [10.658, 9.427, 23.108], [1.906, 1.511, 22.007], [10.647, 2.927, 21.528], [4.827, 4.105, 18.776], [2.602, 2.107, 17.401], [6.423, 8.656, 15.267], [8.906, 2.885, 23.491], [5.408, 6.762, 22.018], [7.207, 5.662, 12.583], [3.66, 9.425, 23.112], [7.168, 8.178, 21.533], [3.662, 8.171, 21.529], [3.66, 10.896, 21.721], [5.402, 5.323, 23.55], [7.125, 5.229, 18.206], [3.57, 5.027, 16.762], [1.908, 8.13, 23.478], [5.593, 1.878, 19.881], [10.642, 3.066, 19.386], [5.851, 3.918, 16.855], [8.918, 8.134, 23.49], [7.157, 5.651, 21.736], [8.085, 10.877, 16.653], [8.906, 1.518, 22.013], [1.907, 6.757, 22.011], [9.188, 5.79, 17.974], [5.401, 2.88, 23.496], [3.859, 10.894, 18.619], [5.413, 8.131, 23.488], [8.907, 5.328, 23.547], [10.657, 5.644, 21.726], [3.079, 7.576, 17.763], [7.163, 9.428, 23.118], [10.654, 4.174, 23.118], [1.909, 10.571, 23.533], [9.045, 5.625, 11.814], [7.19, 4.157, 13.855], [10.108, 4.025, 17.394], [2.289, 9.994, 16.449], [1.704, 3.737, 16.331], [3.844, 5.849, 14.813], [7.7, 3.624, 15.763], [0.469, 0.306, 13.535], [5.454, 4.579, 14.971], [10.359, 8.779, 15.219], [7.362, 2.63, 17.921], [2.193, 4.639, 13.985], [4.657, 10.382, 14.351], [3.937, 8.846, 19.404], [8.535, 9.667, 13.873], [3.674, 0.924, 15.75], [2.521, 2.267, 14.748], [6.932, 7.404, 18.955], [6.206, 0.682, 18.131], [4.051, 7.804, 14.554]]}, "notes_on_the_results": {"known_limit": "Where our DFT code holds a lanthanide's 4f shell in the core, it uses pslibrary's PAW files with an added f projector. That projector was set by agreement with VASP, so a repeat in VASP isn't wholly independent. "}, "run_times": ["melt and quench of 2 cells with the learned potential PET-MAD, 64 runs (164 atoms): 1,989 to 6,169 s each on 4 vCPUs (AMD EPYC, Intel Xeon).", "r²SCAN relaxation in our DFT code, 128 runs (164 atoms): 141 to 1,187 s each on 16 vCPUs (AMD EPYC, Intel Xeon).", "HSE06 single point in our DFT code, 4 runs (164 atoms): 423 to 1,317 s each on 16 vCPUs (AMD EPYC, Intel Xeon)."]}